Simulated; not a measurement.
{"title": "Sb in place of Si, by its depth in Si(111)-2×2 with adatoms", "sort": "surface segregation", "process": "epitaxy on Si from the vapour, or its doping, pretreatment or contamination", "equation": "Sb (deep) + Si (shallow) → Sb (shallow) + Si (deep)", "surface": "Si(111)-2×2 with adatoms: one adatom over a second-layer atom (the T4 site) and one rest atom in each 2×2 unit, as a model of the clean face's larger reconstruction. It is clean.", "series": [{"series": "surface segregation, as the dopant changes (crystal: Si; face: (111)-2×2 with adatoms; cover: none)", "what_changes": "the dopant", "here": "Sb"}, {"series": "surface segregation, as the face changes (dopant: Sb; crystal: Si; cover: none)", "what_changes": "the face", "here": "(111)-2×2 with adatoms"}, {"series": "surface segregation, as the crystal changes (dopant: Sb; face: (111)-2×2 with adatoms; cover: none)", "what_changes": "the crystal", "here": "Si"}], "method": {"slab": "The slab has 10 atomic layers, and was built at the bulk's r²SCAN+rVV10 lattice constants. Its lowest two layers are held, as is the underside's ending of H. The top's reconstruction and cover were chosen, and weren't tested against others. The dopant was relaxed from the lattice's sites. No other form, such as an interstitial, was searched for. For this record DFT relaxed all but the 36 held atoms of the slab's 135 (Si₁₂₂SbH₁₂), in a periodic cell of 13.31 by 13.31 Å at 60° (1.54 nm²) that is 27.5 Å high.", "dft": "Plane-wave PAW DFT in our DFT code, with a cutoff of 510 eV (around which the plane waves fade out), a 2×2 mesh of k-points shifted from Γ by 0.5 and 0.5 of a step, Gaussian smearing of 0.02 eV and a dipole correction. Structures were converged on r²SCAN+rVV10's own forces, to 0.03 eV/Å unless a doubt says otherwise, by our optimiser, in which a learned potential only chooses the next point. Each energy is then a single point with a search for lower electronic states, magnetic ones included. The values in HSE06-D3(BJ), rev-vdW-DF2 and RPBE are such single points on r²SCAN+rVV10's structures, and not those methods' own minima or saddles. RPBE has no dispersion term, so can put a state that dispersion binds, as it does a large adsorbed molecule, far too high.", "search": "Each slab was relaxed by DFT from the built lattice, with no search for rebuilt forms, so a lower form may exist.", "warnings": "The optimiser's points go through the program's interface for dynamics, which can warn of a trajectory's energy whenever the search jumps to an unrelated structure. A real change of electronic state at a given structure shows against its single point, and is then listed as a doubt."}, "known_errors": ["This sort of step missed our check against measurements. Against 6 measured segregation enthalpies on Si(001) and Ge(001), r²SCAN+rVV10 was off by 0.29 eV on average (53% of their mean size), and too low in 4. On the same structures the error was 0.30 eV (53%) in HSE06-D3(BJ), 0.26 eV (47%) in rev-vdW-DF2, 0.28 eV (51%) in RPBE. Of 9 differences over 0.3 eV between those cases, r²SCAN+rVV10 had the right sign in 8, and was off by 0.39 eV (72%) on average. The references are all one laboratory's, from growth that may not have reached equilibrium, and no compound was checked.", "On our structures, mostly of non-metals, VASP's single points repeated 133 of r²SCAN+rVV10's barriers to 0.008 eV on average (1% of their mean size), and 159 reaction energies to 0.012 eV (1%). A finer k-mesh moved such values by under 0.01 eV on average (under 1%), and by 0.17 eV at most.", "Segregation energies can depend more on the k-mesh than that average, where the dopant gives a carrier. A dopant can also give its carrier to the surface's own states, and its energy then needn't have levelled off by the deep reference's layer.", "Energies are electronic ones, extrapolated to no smearing, with no zero-point, thermal or entropy terms and no spin–orbit coupling. They hold for this slab and coverage, and the slab's size wasn't varied for this case."], "doubts": ["Some of these results are doubtful; see the notes after them."], "values": [{"quantity": "segregation energy to an adatom's place", "definition": "The neutral slab's energy with the Sb atom there, less that with it in the sixth atomic layer, so it's negative where the shallower site is favoured. There is one Sb atom to 154 Å² of the face, so neither state is the dilute bulk's. Where a layer has several such sites, the lowest counts.", "eV": {"r²SCAN+rVV10": -1.55, "HSE06-D3(BJ)": -1.38, "rev-vdW-DF2": -1.6, "RPBE": -1.62}, "agreement": "The slab's 3 methods with dispersion agree on the sign, and span 0.22 eV, or 14% of r²SCAN+rVV10's value. RPBE, without dispersion, has the same sign as r²SCAN+rVV10."}, {"quantity": "segregation energy to the top atomic layer (a site that bears an adatom)", "definition": "As for the value before, at this site.", "eV": {"r²SCAN+rVV10": -1.01, "HSE06-D3(BJ)": -0.93, "rev-vdW-DF2": -1.04, "RPBE": -1.01}, "agreement": "The slab's 3 methods with dispersion agree on the sign, and span 0.11 eV, or 11% of r²SCAN+rVV10's value. RPBE, without dispersion, has the same sign as r²SCAN+rVV10."}, {"quantity": "segregation energy to the top atomic layer (a threefold site)", "definition": "As for the value before, at this site.", "eV": {"r²SCAN+rVV10": -1.6, "HSE06-D3(BJ)": -1.44, "rev-vdW-DF2": -1.54, "RPBE": -1.56}, "agreement": "The slab's 3 methods with dispersion agree on the sign, and span 0.16 eV, or 10% of r²SCAN+rVV10's value. RPBE, without dispersion, has the same sign as r²SCAN+rVV10."}, {"quantity": "segregation energy to the second atomic layer", "definition": "As for the value before, at this site.", "eV": {"r²SCAN+rVV10": -0.66, "HSE06-D3(BJ)": -0.62, "rev-vdW-DF2": -0.66, "RPBE": -0.67}, "agreement": "The slab's 3 methods with dispersion agree on the sign, and span 0.04 eV, or 6% of r²SCAN+rVV10's value. RPBE, without dispersion, has the same sign as r²SCAN+rVV10."}, {"quantity": "segregation energy to the third atomic layer", "definition": "As for the value before, at this site.", "eV": {"r²SCAN+rVV10": -0.35, "HSE06-D3(BJ)": -0.26, "rev-vdW-DF2": -0.36, "RPBE": -0.36}, "agreement": "The slab's 3 methods with dispersion agree on the sign, and span 0.10 eV, or 29% of r²SCAN+rVV10's value. RPBE, without dispersion, has the same sign as r²SCAN+rVV10."}], "notes": ["HSE06-D3(BJ)'s values are less sure, since the program warned of the state “Sb in the top atomic layer (a site that bears an adatom)”, the state “Sb in the top atomic layer (a threefold site)”, the state “Sb in the second atomic layer”, the state “Sb in the third atomic layer” and the state “Sb in the sixth atomic layer” (dispersion reference change)."], "states": {"about": "All of these are r²SCAN+rVV10's, unless a key names another method. An atom's number is its place in the cell, and a bonded neighbour is any atom within about 1.3 times the sum of the covalent radii, which at a saddle can be a mere contact. Bader's charges are left out where their basins were doubtful, and on a slab with covalent bonds between like atoms, where their signs can mislead. Löwdin's are on another scale, and are too positive by the electrons that their orbitals miss, as their mean shows. Atoms' moments are Hirshfeld's. A slab's gap and edges are those of the whole thin slab at its k-points, surface states and underside included, so they aren't the material's own. Those points omit Γ, so they can overstate even the slab's gap, and serve only to compare states. The dipole is the whole cell's, and is positive where its positive end is on top.", "each": [{"state": "Sb in an adatom's place", "formula": "Si₁₂₂SbH₁₂", "forms_relaxed_by_dft": 1, "bonded_neighbours_Å": {"Sb134": "Si2 2.75, Si4 2.75, Si6 2.75, Si16 2.85"}, "loewdin_charges_e": {"Sb134": 0.24, "mean of all atoms": 0.04}, "moments_muB": {"cell": 1.0, "Sb134": 0.25, "Si28": 0.13}, "gap_eV": {"r²SCAN+rVV10": 0.26, "HSE06-D3(BJ)": 0.5}, "band_edges_from_the_vacuum_eV": {"r²SCAN+rVV10": {"highest_filled": -4.99, "lowest_empty": -4.73}, "HSE06-D3(BJ)": {"highest_filled": -5.12, "lowest_empty": -4.61}}, "dipole_e_Å": -0.19, "positions_Å": "Si2 8.93 0.10 20.66; Si4 12.09 1.92 20.66; Si6 8.93 3.75 20.66; Si16 9.98 1.92 19.59; Sb134 9.99 1.92 22.43"}, {"state": "Sb in the top atomic layer (a site that bears an adatom)", "formula": "Si₁₂₂SbH₁₂", "forms_relaxed_by_dft": 1, "bonded_neighbours_Å": {"Sb6": "Si16 2.64, Si20 2.64, Si17 2.64, Si134 2.80"}, "loewdin_charges_e": {"Sb6": 0.22, "mean of all atoms": 0.04}, "moments_muB": {"cell": 1.0, "Si134": 0.3, "Si2": 0.12, "Si4": 0.12}, "gap_eV": {"r²SCAN+rVV10": 0.43, "HSE06-D3(BJ)": 0.7}, "band_edges_from_the_vacuum_eV": {"r²SCAN+rVV10": {"highest_filled": -4.84, "lowest_empty": -4.41}, "HSE06-D3(BJ)": {"highest_filled": -4.94, "lowest_empty": -4.24}}, "dipole_e_Å": -0.24, "positions_Å": "Sb6 8.90 3.80 21.06; Si16 10.03 1.85 19.69; Si17 6.42 3.71 20.14; Si20 10.22 5.90 20.14; Si134 10.17 1.61 22.25"}, {"state": "Sb in the top atomic layer (a threefold site)", "formula": "Si₁₂₂SbH₁₂", "forms_relaxed_by_dft": 1, "bonded_neighbours_Å": {"Sb3": "Si17 2.57, Si15 2.58, Si14 2.58"}, "loewdin_charges_e": {"Sb3": 0.14, "mean of all atoms": 0.04}, "moments_muB": {"cell": 1.0, "Si133": 0.34}, "gap_eV": {"r²SCAN+rVV10": 0.22, "HSE06-D3(BJ)": 0.48}, "band_edges_from_the_vacuum_eV": {"r²SCAN+rVV10": {"highest_filled": -4.6, "lowest_empty": -4.37}, "HSE06-D3(BJ)": {"highest_filled": -4.68, "lowest_empty": -4.19}}, "dipole_e_Å": -0.22, "positions_Å": "Sb3 5.55 1.92 21.43; Si14 6.65 -0.04 20.16; Si15 3.30 1.90 20.16; Si17 6.66 3.85 20.15"}, {"state": "Sb in the second atomic layer", "formula": "Si₁₂₂SbH₁₂", "forms_relaxed_by_dft": 2, "bonded_neighbours_Å": {"Sb17": "Si3 2.58, Si7 2.60, Si6 2.61, Si29 2.63"}, "loewdin_charges_e": {"Sb17": 0.36, "mean of all atoms": 0.04}, "moments_muB": {"cell": 1.0, "Si134": 0.37}, "gap_eV": {"r²SCAN+rVV10": 0.29, "HSE06-D3(BJ)": 0.56}, "band_edges_from_the_vacuum_eV": {"r²SCAN+rVV10": {"highest_filled": -4.72, "lowest_empty": -4.43}, "HSE06-D3(BJ)": {"highest_filled": -4.82, "lowest_empty": -4.25}}, "dipole_e_Å": -0.29, "positions_Å": "Si3 5.44 1.73 21.45; Si6 9.16 3.70 20.86; Si7 5.34 5.92 20.79; Sb17 6.61 3.71 20.27; Si29 6.67 3.85 17.65"}, {"state": "Sb in the third atomic layer", "formula": "Si₁₂₂SbH₁₂", "forms_relaxed_by_dft": 2, "bonded_neighbours_Å": {"Sb29": "Si43 2.57, Si41 2.58, Si40 2.58, Si17 2.64"}, "loewdin_charges_e": {"Sb29": 0.33, "mean of all atoms": 0.04}, "moments_muB": {"cell": 1.0, "Si134": 0.19, "Si135": 0.18}, "gap_eV": {"r²SCAN+rVV10": 0.07, "HSE06-D3(BJ)": 0.17}, "band_edges_from_the_vacuum_eV": {"HSE06-D3(BJ)": {"highest_filled": -4.6, "lowest_empty": -4.43}}, "dipole_e_Å": -0.4, "positions_Å": "Si17 6.58 3.71 20.52; Sb29 6.66 3.86 17.88; Si40 7.77 1.78 16.83; Si41 4.31 3.78 16.84; Si43 7.86 5.92 16.93"}, {"state": "Sb in the sixth atomic layer", "formula": "Si₁₂₂SbH₁₂", "forms_relaxed_by_dft": 2, "bonded_neighbours_Å": {"Sb66": "Si78 2.56, Si52 2.56, Si54 2.56, Si55 2.56"}, "loewdin_charges_e": {"Sb66": 0.34, "mean of all atoms": 0.04}, "moments_muB": {"cell": 1.0, "Si134": 0.37}, "gap_eV": {"r²SCAN+rVV10": 0.25, "HSE06-D3(BJ)": 0.52}, "band_edges_from_the_vacuum_eV": {"r²SCAN+rVV10": {"highest_filled": -4.73, "lowest_empty": -4.48}, "HSE06-D3(BJ)": {"highest_filled": -4.82, "lowest_empty": -4.3}}, "dipole_e_Å": -0.68, "positions_Å": "Si52 7.63 1.75 14.63; Si54 11.31 3.88 14.63; Si55 7.67 5.93 14.71; Sb66 8.88 3.85 13.83; Si78 8.88 3.84 11.27"}]}, "notes_on_the_results": {"doubts": ["In the deep reference the dopant's carrier lies mostly on atoms of the surface. So that is no neutral dopant in the bulk, and each value depends on the reference's depth, through the two charges' attraction."]}, "run_times": ["r²SCAN+rVV10 relaxation in our DFT code, with the learned potential PET-MAD choosing the steps, 9 runs (135 atoms): 435 to 1,638 s each on 16 vCPUs (AMD EPYC, Intel Xeon).", "r²SCAN+rVV10 single point in our DFT code, with a search for lower electronic states, 9 runs (135 atoms): 173 to 740 s each on 16 vCPUs (AMD EPYC, Intel Xeon, Intel Xeon 6975P-C, Intel Xeon Platinum 8259CL).", "rev-vdW-DF2 single point in our DFT code, with a search for lower electronic states, 6 runs (135 atoms): 122 to 285 s each on 16 vCPUs (AMD EPYC, Intel Xeon).", "RPBE single point in our DFT code, with a search for lower electronic states, 6 runs (135 atoms): 140 to 418 s each on 16 vCPUs (AMD EPYC, Intel Xeon).", "HSE06-D3(BJ) single point in our DFT code, with a search for lower electronic states, 6 runs (135 atoms): 22 to 38 s each on one H100."]}